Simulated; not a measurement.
{"formula": "CsRbIn2Br8", "space_group": "I-4", "property": "spin–orbit splittings at the band edges", "method": {"name": "r²SCAN with spin–orbit coupling", "program": "dft", "known_error": "In our tests on 11 semiconductors with no atom heavier than tellurium, r²SCAN's split-off energies were typically 5% under the measured ones (in Carrier and Wei, arXiv:cond-mat/0403409), while its gaps are usually too narrow, and its spin splittings have had only one test against measurement (Sakano et al., arXiv:1205.3005)."}, "notes": ["The bands, and so the gap, were made self-consistent with spin–orbit coupling, with no atom moved.", "The remaining notes are on the crystal's structure and ground state.", "The gap of a halide in r²SCAN+rVV10 is typically 25 to 35% too narrow, by our tests."], "values": {"r²SCAN_gap_without_the_coupling_eV": 3.43, "r²SCAN_gap_with_the_coupling_eV": 3.34, "valence_top_at": "Γ", "conduction_bottom_at": "Γ", "valence_spin_splitting_meV": 0, "valence_spin_splitting_coefficient_α_eV_Å": "under 0.05", "conduction_spin_splitting_meV": 0, "conduction_spin_splitting_coefficient_α_eV_Å": "under 0.05"}, "structure": {"cell": {"a": 7.43, "c": 16.651}, "sites": [["Cs", "2a", 0, 0, 0], ["Rb", "2c", 0, 0.5, 0.25], ["In", "2b", 0, 0, 0.5], ["In", "2d", 0, 0.5, 0.75], ["Br", "8g", 0.1468, 0.2379, 0.4136], ["Br", "8g", 0.1583, 0.7366, 0.8328]], "relaxed_in": "r²SCAN+rVV10", "starting_structure": "a calculated one from the Alexandria database"}, "ground_state": {"method": "r²SCAN+rVV10", "program": "dft", "energy_above_hull_meV_per_atom": 37, "magnetic_order": "none"}, "notes_on_the_results": {"notes": ["Without the coupling, neither edge is a threefold level that lies clear of the other bands, so no split-off energy is given.", "Spins at the valence edge: the band's two branches lie within 1 meV of each other. Near Γ they have no splitting that is linear in k, or one with a coefficient under 0.05 eV Å. The fit gives about 0.009, which is too small to be resolved here.", "Spins at the conduction edge: the band's two branches lie within 1 meV of each other. Near Γ they have no splitting that is linear in k, or one with a coefficient under 0.05 eV Å."]}, "run_times": {"this_property": ["r²SCAN single point, 2 runs (12 atoms): 15 s (3×3×3 k-mesh) and 27 s (75 k-points) on 4 vCPUs (Intel Xeon).", "r²SCAN single point with band energies, 2 runs (12 atoms, 3×3×3 k-mesh): 17 s (bands at 3 k-points) and 30 s (bands at 24 k-points) on 4 vCPUs (Intel Xeon).", "r²SCAN+SOC single point with band energies (12 atoms, 3×3×3 k-mesh, with a search for the band edges over many further k-points): 43 s on 16 vCPUs (Intel Xeon).", "Together these used 17 vCPU-minutes."]}}